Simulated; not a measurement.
{"formula": "Nb4MoSn2Si", "space_group": "I4/mcm", "property": "orbital make-up of the electronic states", "method": {"name": "r²SCAN, with Löwdin's projections of the states", "program": "our DFT code", "known_error": "In our tests on 61 crystals, our DFT code and VASP agreed within 0.05 eV on a centre and 1 point on a share nine times in ten, but another choice of orbitals often changes a share by 10 to 60% of itself, and typically moves a centre by 0.1 eV, or by 0.3 for an early metal's d and 0.7 for a metal's p."}, "notes": ["Our DFT code projects the states on free atoms' orbitals, made orthogonal by Löwdin's method, and our own script averages over energy, so counts and shares are approximate.", "A shell's centre is the mean energy of the middle 80% of its filled states, over all its element's atoms, and its marks are the means around their 10% and 90% points. Its count includes its share of the bonds, so a formally empty shell has one too.", "Energies are from the Fermi level, and states are counted down to −17 eV. A shell may have gaps between its marks, so its centre is a mean and needn't be a level. Weight in a distant band can pull a mark far out, and the centre too.", "Densities of states are of both spins, and are converged to about 5%, except beside narrow peaks and in dips. Those at the Fermi level are averaged over about 0.1 eV, so beside a steep edge they take in its tail.", "The rest of the states lies in shells that aren't named, such as most elements' outer s, or in no orbital, as between the atoms. Most metals' empty p shells aren't projected on, so their neighbours' counts and shares take in part of that weight.", "These states are calculated without spin–orbit coupling, which would split Sn 5p.", "The remaining notes are on the crystal's structure and ground state.", "r²SCAN puts grey tin, the reference for Sn, about 0.1 eV per atom too far below white tin, the metal (against the real difference in Mehl et al., arXiv:2010.07168). So a metal's formation energy can be about 0.1 eV too high for each Sn atom, as our fit to measured intermetallics also finds, with a wide scatter. That changes its energy above the hull only where elemental Sn is a competing phase."], "values": {"filled_shells": {"Nb 4d": {"electrons_per_atom": 4.4, "centre_eV": -2.34, "lower_mark_eV": -5.6, "upper_mark_eV": -0.6}, "Mo 4d": {"electrons_per_atom": 5.3, "centre_eV": -2.51, "lower_mark_eV": -4.8, "upper_mark_eV": -0.6}, "Sn 5s": {"electrons_per_atom": 1.2, "centre_eV": -8.56, "lower_mark_eV": -9.5, "upper_mark_eV": -5.4}, "Sn 5p": {"electrons_per_atom": 2.8, "centre_eV": -3.49, "lower_mark_eV": -5.5, "upper_mark_eV": -1.5}, "Si 3p": {"electrons_per_atom": 2.8, "centre_eV": -4.12, "lower_mark_eV": -7.5, "upper_mark_eV": -2.2}}, "states_at_the_fermi_level_per_eV_per_atom": 0.65, "mean_states_per_eV_per_atom_in_ranges_from_the_fermi_level": {"−1.5 to 0 eV": 0.64, "−0.3 to 0 eV": 0.6, "0 to 0.3 eV": 0.61, "0 to 1.5 eV": 0.77}, "shares_at_the_fermi_level_percent": {"Nb 4d": 62, "Mo 4d": 23, "Sn 5p": 7, "Si 3p": 2, "Sn 5s": 1, "the rest": 7}, "states_at_the_fermi_level_per_eV_per_atom_of_its_element": {"Nb 4d": 0.8, "Mo 4d": 1.17, "Sn 5s": 0.015, "Sn 5p": 0.17, "Si 3p": 0.1}}, "structure": {"cell": {"a": 10.545, "c": 5.104}, "sites": [["Nb", "16k", 0.0724, 0.2113, 0], ["Mo", "4b", 0, 0.5, 0.25], ["Sn", "8h", 0.1651, 0.6651, 0], ["Si", "4a", 0, 0, 0.25]], "relaxed_in": "r²SCAN", "starting_structure": "a calculated one, made by putting other elements into a structure from the Materials Project or the Crystallography Open Database and relaxing it with the learned potential PET-OMat"}, "ground_state": {"method": "r²SCAN", "program": "our DFT code", "energy_above_hull_meV_per_atom": 42, "magnetic_order": "none"}, "notes_on_the_results": {"notes": ["Within 1.5 eV of the Fermi level the density of states, per eV and atom and averaged over about 0.1 eV, is highest (1.19) at +1.30 eV. Within 1.5 eV of the Fermi level it is lowest (0.41) at +0.65 eV."]}, "run_times": {"this_property": ["Our DFT code, r²SCAN single point with density of states (16 atoms, 8×8×8 k-mesh, 14×14×14 k-mesh for the density of states): 43 s on 16 vCPUs (AMD EPYC)."]}}